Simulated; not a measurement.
{"formula": "HfTa3Fe8", "space_group": "R3m", "property": "Bader charges", "method": {"name": "r²SCAN, with Bader's analysis of the density", "program": "our DFT code", "known_error": "In our tests on over 100 crystals, our DFT code's and VASP's mean charges of an element differed by 0.01 e in the median, and by about 0.3 e at most, in perchlorates, where our DFT code's match a calculation with all the electrons."}, "notes": ["Sites are numbered by element in the order of the structure's list, and are given only where an element's atoms differ by 0.05 e or more.", "A Bader charge is not an oxidation state: in a salt it's usually smaller, and in an alloy it also counts how the atoms share the space.", "Our own script averages the atoms' charges, and gives any maximum of the density on a bond between two like atoms of a non-metal or metalloid to those atoms.", "Electrons between the atoms, as in an electride, count as an atom's unless the density has a maximum there.", "The values leave out spin–orbit coupling.", "The remaining notes are on the crystal's structure and ground state.", "r²SCAN puts the magnetic metals Cr, Fe and Co too low in energy beside many of their compounds, so one that has been made can seem unstable, most of all where that element is among its competing phases.", "r²SCAN can give a metal moments that are too large, or that the real one lacks, and can choose the wrong order."], "values": {"mean_charges_e": {"Hf": 1.43, "Ta": 0.78, "Fe": -0.47}, "charges_of_unlike_sites_e": {"Ta1": 0.78, "Ta2": 0.82, "Ta3": 0.73, "Fe1": -0.54, "Fe2": -0.39, "Fe3": -0.49, "Fe4": -0.45}, "mean_basin_volumes_Å3": {"Hf": 13.3, "Ta": 15.7, "Fe": 13.0}}, "structure": {"cell": {"a": 4.875, "c": 23.903}, "sites": [["Hf", "3a", 0, 0, 0], ["Ta", "3a", 0, 0, 0.1265], ["Ta", "3a", 0, 0, 0.4988], ["Ta", "3a", 0, 0, 0.6226], ["Fe", "3a", 0, 0, 0.3118], ["Fe", "3a", 0, 0, 0.8123], ["Fe", "9b", 0.1668, 0.8332, 0.3959], ["Fe", "9b", 0.1667, 0.8333, 0.895]], "relaxed_in": "r²SCAN", "starting_structure": "a guess, made by putting other elements into another crystal's structure, and relaxing or resizing it with learned potentials"}, "ground_state": {"method": "r²SCAN", "program": "our DFT code", "energy_above_hull_meV_per_atom": 10, "magnetic_order": "ferrimagnetic"}, "run_times": {"this_property": ["Our DFT code, r²SCAN single point with Bader charges (12 atoms, 784 k-points, spin-polarised): 73 s on 16 vCPUs (AMD EPYC)."]}}